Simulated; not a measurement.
{"formula": "K3NiPd3O8", "space_group": "C2/m", "property": "magnetic ground state among collinear orders", "method": {"name": "r²SCAN+U (U = 2.4 eV on Ni)", "program": "dft", "known_error": "On oxides and halides with a U in our tests, it told rightly whether a magnet has a net moment or is an antiferromagnet in 158 of 184, missed measured ordered moments by 0.3 μB on average, and gave an order to 10 of 11 that really have none. Its competing phases and elements may have used any of our builds. Put on one zero, their energies agreed within 0.13 meV per atom in nine of ten, but about one magnetic run in fifty ended in another state."}, "notes": ["The moments are spins alone, and a site's is that within a sphere whose radius is about 0.4 of its atom's shortest bond.", "A label such as Pd1 counts that element's sites, in the structure's order."], "caution": "Some of these results are doubtful; see the notes after them.", "structure": {"cell": {"a": 10.965, "b": 6.149, "c": 6.927, "beta": 120.68}, "sites": [["K", "2a", 0, 0, 0], ["K", "4e", 0.25, 0.25, 0], ["Ni", "2c", 0, 0, 0.5], ["Pd", "2d", 0, 0.5, 0.5], ["Pd", "4f", 0.25, 0.25, 0.5], ["O", "4i", 0.2265, 0, 0.6708], ["O", "4i", 0.2584, 0, 0.3181], ["O", "8j", 0.0343, 0.255, 0.3355]], "relaxed_in": "r²SCAN+U (U = 2.4 eV on Ni)", "starting_structure": "a calculated one from the Alexandria database"}, "values": {"magnetic_order": "antiferromagnetic", "kind_of_order_is_decided_in_this_method": true, "net_moment_μB_per_formula_unit": 0.0, "site_moments_μB": {"Ni": [1.68, -1.68], "Pd1": [0.55, -0.55], "O1": [0.05, -0.05], "O2": [0.16, -0.16], "O3": [0.07, -0.07]}, "list_of_orders": [{"order": "the ground state's order (spins opposed in none of the Ni–Pd1 pairs at 3.07 Å, all at 5.48 Å, none at 6.27 Å and all of the Ni–Ni pairs at 6.93 Å)", "energy_meV_per_magnetic_atom": -3.0}, {"order": "spins opposed in none of the Ni–Pd1 pairs at 3.07 Å, all at 5.48 Å, all at 6.27 Å and none of the Ni–Ni pairs at 6.93 Å", "energy_meV_per_magnetic_atom": -2.3}, {"order": "spins opposed in none of the Ni–Pd1 pairs at 3.07 Å, none at 5.48 Å, all at 6.27 Å and all of the Ni–Ni pairs at 6.93 Å", "energy_meV_per_magnetic_atom": -0.7}, {"order": "parallel spins", "energy_meV_per_magnetic_atom": 0}, {"order": "spins opposed in all of the Ni–Pd1 pairs at 3.07 Å, none at 5.48 Å, all at 6.27 Å and all of the Ni–Ni pairs at 6.93 Å", "energy_meV_per_magnetic_atom": 2.4}]}, "ground_state": {"method": "r²SCAN+U", "program": "dft", "energy_above_hull_meV_per_atom": 54}, "notes_on_the_results": {"notes": ["By their coarse meshes of k-points, the list's energies can be several meV off.", "Spins are parallel out to 3.07 Å, and opposed in all of the Ni–Pd1 pairs at 5.48 Å and in none of the Ni–Ni pairs at 6.15 Å.", "This is the lowest state found from 11 collinear starts. The list's distances and energies, per magnetic atom, are from rougher runs with fewer k-points, on the structure relaxed from parallel spins. With the full k-points, and relaxed only where that promised a gain, this state lies 3.0 meV per magnetic atom below parallel spins. Relaxing this order promised next to no gain, so its structure is the one to which the parallel start relaxed. The list leaves out further states, from +0.2 up. The atoms that count as magnetic here are all of the Ni and 1/3 of the Pd.", "The crystal has moments on Pd, which has no U, and in our tests on such compounds the gap in r²SCAN+U was typically a third of HSE06's."]}}